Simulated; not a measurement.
{"formula": "Lu5In3O", "space_group": "I4/mcm", "property": "optical response and colour of a metal", "method": {"name": "r²SCAN", "program": "dft", "known_error": "In our tests on 21 metals, its reflectance near 633 nm missed the measured one by 4 percentage points in the median, but by 19 to 28 in copper, TiN and AuAl₂, and in an earlier test by 38 in VN."}, "notes": ["The spectrum is that of independent particles, without local fields or spin–orbit coupling. The free electrons' damping isn't calculated, but taken as 0.1 eV. The transitions between bands are smeared by 0.1 eV, and their lifetimes, which would smooth peaks and dips, are left out.", "A reflectance is a flat surface's at normal incidence, and the colour is that of its mirror reflection in daylight. They and ε are means over polarisations. The film is free-standing and has that mean ε, and the sunlight is AM1.5G. The sphere is far smaller than the wavelength, and a value for a range is a mean over photon energy.", "The lowest plasmon is taken as the first energy at which ε₁ rises through zero with an ε₂ under 2, or under 5 if that zero is sharp. The strongest peak of energy loss can lie far higher. Over 8 eV ε₁ often grazes zero, so the plasmon can be many eV wide, and another zero could have counted. Its energy hasn't been tested against measurement."], "values": {"unscreened_plasma_energy_of_free_electrons_eV": 1.64, "least_unscreened_plasma_energy_over_polarisations_eV": 1.53, "polarisation_of_plasmon_and_onset": "along c", "lowest_plasmon_eV": 13.54, "interband_onset_eV": null, "reflectance_percent": {"450 nm": 39, "550 nm": 58, "633 nm": 59, "650 nm": 59}, "permittivity_at_633_nm": {"ε1": -5.2, "ε2": 18}, "interband_ε2": {"0.5 eV": 26, "0.75 eV": 39, "1 eV": 43, "1.25 eV": 44, "1.5 eV": 28, "2 eV": 17, "3 eV": 7.6, "5 eV": 7.0}, "plasmonic_quality_−ε1/ε2_at_633_nm": 0.3, "colour_CIELAB": {"L*": 80, "a*": -3, "b*": 16, "C*": 16}, "sunlight_absorbed_by_an_opaque_piece_percent": 43, "daylight_through_a_10_nm_film_percent": 32, "width_of_hyperbolic_range_eV": 0.0, "absorption_of_a_small_sphere_in_water_um2_per_um3": {"400 to 700 nm": 25, "700 to 1350 nm": 4.2}, "mean_interband_ε2_from_800_to_2500_nm": 38}, "structure": {"cell": {"a": 7.838, "c": 14.083}, "sites": [["Lu", "4c", 0, 0, 0], ["Lu", "16l", 0.1543, 0.6543, 0.1534], ["In", "4a", 0, 0, 0.25], ["In", "8h", 0.3662, 0.8662, 0], ["O", "4b", 0, 0.5, 0.25]], "relaxed_in": "r²SCAN", "starting_structure": "a guess, made by putting other elements into another crystal's structure, and relaxing or resizing it with learned potentials"}, "ground_state": {"method": "r²SCAN", "program": "dft", "energy_above_hull_meV_per_atom": 0, "magnetic_order": "none"}, "notes_on_the_results": {"notes": ["The free electrons' plasma energy is 1.64 eV (1.5 across c and 1.8 along c). The plasmon is given for light polarised along c, where the crystal conducts best. That polarisation's ε₁ first rises through zero at 0.28 eV, but with an ε₂ of 28 that is too damped to count as a plasmon. The lowest zero that is sharp, or has little loss, is the plasmon at 13.54 eV.", "Up to 8 eV, the mean ε₂ of the transitions between bands has a local peak of 44 at 1.1 eV. For light polarised along c, the ε₂ of the transitions between bands is already over 1 at 0.3 eV, the lowest energy that is looked at, so no onset is given. A clear window, in which it stays under 1 just above the plasmon, is looked for only where the plasmon lies under 5 eV.", "The absorption of a small sphere of it in water has no strong, clear peak between 0.5 and 5 eV, but rises to 67 μm² per μm³ by 5 eV. The sphere's plasmon needs ε₁ near −3.5 and a small ε₂.", "From 2.73 eV to 3.49 eV, ε₁ is negative for one polarisation and positive for another, and that is the widest of several such stretches. But to count as hyperbolic it has to be larger in size than ε₂ in both, and no such range is 0.05 eV wide. Within that stretch it comes nearest at 3.23 eV, where ε is 1.7 + 7.5i across c and −1.5 + 6.5i along c."]}, "run_times": {"this_property": ["r²SCAN single point with independent-particle optics (18 atoms, 147 k-points, 170 empty bands, k·p interpolation between the k-points): 60 min on 16 vCPUs (AMD EPYC)."]}}